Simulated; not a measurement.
{"formula": "Ba4PuNb3O12", "space_group": "Im-3m", "property": "orbital make-up of the electronic states", "method": {"name": "r²SCAN+U (U = 1 eV on Pu), with Löwdin's projections of the states", "program": "dft", "known_error": "We haven't tested it with a U on an f shell, and without a U another choice of orbitals often changes a share by 10 to 60% of itself, and typically moves a centre by 0.1 eV, or by 0.3 for an early metal's d and 0.7 for a metal's p."}, "notes": ["The DFT code projects the states on free atoms' orbitals, made orthogonal by Löwdin's method, and our own script averages over energy, so counts and shares are approximate.", "A shell's centre is the mean energy of the middle 80% of its filled states, over all its element's atoms, and its marks are the means around their 10% and 90% points. Its count includes its share of the bonds, so a formally empty shell has one too.", "What a shell has below the lowest energy that is counted, as in the 2s bands of N, O and F, is left out, so its count can be short.", "Energies are from the Fermi level, and states are counted down to −12 eV, or −17 for Ba 5p. A shell may have gaps between its marks, so its centre is a mean and needn't be a level. Weight in a distant band can pull a mark far out, and the centre too.", "The U lowers the filled states of the shell that it acts on and raises the empty ones, so these figures depend on its size.", "In reality the 5f states of Pu are much changed by spin–orbit coupling and by correlation, which are left out, so their figures are only a rough guide.", "Densities of states are of both spins, and are converged to about 5%, except beside narrow peaks and in dips. Those at the Fermi level are averaged over about 0.1 eV, so beside a steep edge they take in its tail.", "The rest of the states lies in shells that aren't named, such as most elements' outer s, or in no orbital, as between the atoms. Most metals' empty p shells aren't projected on, so their neighbours' counts and shares take in part of that weight.", "The empty d shell of Ba is projected on for the shares, and not for the counts.", "The d shells of Ba and Pu are wide enough to take in part of the neighbours' states, so their weight in the filled states and at the Fermi level can be too high.", "These states are calculated without spin–orbit coupling, which would split Ba 5p.", "The remaining notes are on the crystal's structure and ground state.", "r²SCAN+U can choose the wrong magnetic order, or give one to a crystal that really has none."], "caution": "The crystal's structure or ground state is in some doubt; see the notes after the results.", "values": {"filled_shells": {"Ba 5p": {"electrons_per_atom": 5.9, "centre_eV": -14.16, "lower_mark_eV": -14.4, "upper_mark_eV": -13.3}, "Pu 6d": {"electrons_per_atom": 1.4, "centre_eV": -5.83, "lower_mark_eV": -7.3, "upper_mark_eV": -2.3}, "Pu 5f": {"electrons_per_atom": 5.2, "centre_eV": -1.32, "lower_mark_eV": -4.7, "upper_mark_eV": -0.8}, "Nb 4d": {"electrons_per_atom": 2.8, "centre_eV": -5.53, "lower_mark_eV": -7.5, "upper_mark_eV": -0.3}, "O 2p": {"electrons_per_atom": 5.0, "centre_eV": -5.31, "lower_mark_eV": -7.0, "upper_mark_eV": -4.0}}, "states_at_the_fermi_level_per_eV_per_atom": 0.14, "mean_states_per_eV_per_atom_in_ranges_from_the_fermi_level": {"−1.5 to 0 eV": 0.23, "−0.3 to 0 eV": 0.22, "0 to 0.3 eV": 0.21, "0 to 1.5 eV": 0.4}, "shares_at_the_fermi_level_percent": {"Nb 4d": 73, "O 2p": 12, "Pu 6d": 6, "Ba 5d": 4, "Pu 5f": 4, "the rest": 2}, "states_at_the_fermi_level_per_eV_per_atom_of_its_element": {"Ba 5d": 0.029, "Pu 6d": 0.17, "Pu 5f": 0.11, "Nb 4d": 0.69, "O 2p": 0.028}}, "structure": {"cell": {"a": 8.404}, "sites": [["Ba", "8c", 0.25, 0.25, 0.25], ["Pu", "2a", 0, 0, 0], ["Nb", "6b", 0, 0.5, 0.5], ["O", "12d", 0.25, 0, 0.5], ["O", "12e", 0.2671, 0, 0]], "relaxed_in": "r²SCAN+U (U = 1 eV on Pu)", "starting_structure": "a calculated one from the Alexandria database"}, "ground_state": {"method": "r²SCAN+U", "program": "dft", "energy_above_hull_meV_per_atom": 47, "magnetic_order": "antiferromagnetic"}, "notes_on_the_results": {"notes": ["Within 1.5 eV of the Fermi level the density of states, per eV and atom and averaged over about 0.1 eV, is highest (0.80) at −0.90 eV. It stays above half of that from −1.03 to −0.83 eV. Unaveraged, it is under 0.002, as in a gap or a very light band, from about −1.43 to −1.03 eV.", "The remaining notes are on the crystal's structure and ground state.", "The ground state's moments on plutonium are the spins alone, without the orbital moments that spin–orbit coupling brings. The real moments on plutonium, and their order, may be quite different, or they may vanish.", "An order of the f orbitals shifts atoms by up to 0.04 Å, which is averaged out in the structure that is given.", "The electrons with a U may settle in several states, and this is the lowest that a search found in this cell.", "The crystal comes out as a metal with its U, which suits insulators: a U favours moments, and an order of charges or orbitals that would open a gap can be missed."]}, "run_times": {"this_property": ["r²SCAN+U single point with density of states, 2 runs (40 atoms, 75 k-points, 600-point k-mesh for the density of states, spin-polarised): 2.1 to 5.5 min each on 16 vCPUs.", "Of these, the runs added for the analysis of the shells (methods run: r²SCAN+U) used 88 vCPU-minutes.", "Of these, the runs added for the analysis of the Fermi level (methods run: r²SCAN+U) used 34 vCPU-minutes.", "A calculation may also rest on runs that weren't added for it."]}}